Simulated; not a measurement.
{"formula": "Y12Co5In", "space_group": "Immm", "property": "relaxed structure and formation energy", "method": {"name": "r²SCAN", "program": "dft", "known_error": "On magnetic metals in our tests, it missed measured formation enthalpies by 0.08 eV per atom and volumes by 2% on average. Its competing phases and elements may have used any of our builds. Put on one zero, their energies agreed within 0.13 meV per atom in nine of ten, but about one magnetic run in fifty ended in another state."}, "notes": ["A learned potential took the relaxation's first steps, and DFT finished it. No distortion of lower symmetry was looked for, except any that an order of spins or orbitals brings, so the crystal may be unstable against one.", "The hull is built from a list of measured and predicted phases of these elements, in the same method. Most of those were relaxed by a learned potential and then loosely by DFT, which in a few left the potential's cell as it was.", "In our tests the cohesive energies of 22 transition metals missed by 0.4 eV per atom on average, and a compound carries its elements' errors in proportion.", "The states at the Fermi level are averaged over about 0.1 eV.", "A label such as Y1 counts that element's sites, in the structure's order.", "The formation energy is relative to hcp Y (ferromagnetic in r²SCAN, unlike the real metal; the moments lower that metal by about 40 meV per Y atom), ferromagnetic fcc Co (lower in r²SCAN than its usual form) and tetragonal In.", "Our list of phases has no other structure of this formula, so none was compared.", "r²SCAN puts the magnetic metals Cr, Fe and Co too low in energy beside many of their compounds, so one that has been made can seem unstable, most of all where that element is among its competing phases. In our tests, the formation energies of CoSb, Co₂P, Zr₂Co, HfCo₂, FeGe, FeSi and Cr₃Si lay about 0.1 to 0.2 eV per atom above measured ones, but those of Pt's alloys with Cr or Fe (CrPt₃, FePt, FePt₃ and Fe₃Pt) lay about as far below.", "r²SCAN can give a metal moments that are too large, or that the real one lacks, and can choose the wrong order."], "values": {"formation_energy_eV_per_atom": -0.167, "energy_above_hull_meV_per_atom": 0, "cohesive_energy_eV_per_atom": 4.36, "band_gap_eV": 0.0, "states_at_fermi_level_per_eV_per_atom": 0.68, "unenhanced_sommerfeld_coefficient_mJ_per_K2_per_mol_of_atoms": 1.6, "density_g_per_cm3": 5.47, "volume_Å3_per_atom": 24.92, "magnetic_order": "antiferromagnetic", "kind_of_order_is_decided_in_this_method": true, "net_moment_μB_per_formula_unit": 0.0, "dimensions_of_bonding": 3, "is_polar": false, "nearest_neighbours_Å": {"Co–Co": 2.16, "Y–Co": 2.78, "Y–In": 3.39}, "neighbours": {"Y1": "3 Co (1 at 2.79 and 2 at 2.85 Å), 1 In at 3.39 Å and 10 Y at 3.47 to 3.76 Å", "Y2": "3 Co (1 at 2.78, 1 at 2.83 and 1 at 3.40 Å, the nearest two 81° apart), 1 In at 3.40 Å and 9 Y at 3.46 to 3.73 Å", "Y3": "4 Co (2 at 2.87, 1 at 3.23 and 1 at 3.32 Å, the nearest two 44° apart), 9 Y at 3.46 to 3.66 Å and 1 In at 3.63 Å", "Co1": "8 Y (4 at 2.83 and 4 at 3.23 Å)", "Co2 and Co3": "1 Co at 2.16 to 2.24 Å and 8 Y (6 at 2.78 to 2.87 and 2 at 3.32 to 3.40 Å)", "In": "12 Y (4 at 3.39, 4 at 3.40 and 4 at 3.63 Å) [icosahedron]"}, "lowest_mixture_of_other_formulas": [{"formula": "YCo", "space_group": "R-3m", "share_of_atoms": 0.518, "formation_energy_eV_per_atom": -0.116, "structure_is_from": "the Materials Project"}, {"formula": "Y", "share_of_atoms": 0.259}, {"formula": "Y8CoIn3", "space_group": "P6_3mc", "share_of_atoms": 0.222, "formation_energy_eV_per_atom": -0.428, "structure_is_from": "the Materials Project"}], "energy_above_that_mixture_meV_per_atom": -12}, "structure": {"cell": {"a": 9.538, "b": 9.46, "c": 9.941}, "sites": [["Y", "8l", 0, 0.3012, 0.316], ["Y", "8m", 0.1956, 0, 0.2144], ["Y", "8n", 0.1831, 0.2878, 0], ["Co", "2a", 0, 0, 0], ["Co", "4e", 0.3826, 0, 0], ["Co", "4j", 0.5, 0, 0.3916], ["In", "2c", 0.5, 0.5, 0]], "relaxed_in": "r²SCAN", "before_relaxation": {"source": "a calculated one from the Alexandria database", "space_group": "Immm", "cell": {"a": 9.468, "b": 9.469, "c": 9.89}, "sites": [["Y", "8l", 0, 0.3043, 0.314], ["Y", "8m", 0.1927, 0, 0.2087], ["Y", "8n", 0.1864, 0.2925, 0], ["Co", "2a", 0, 0, 0], ["Co", "4e", 0.3808, 0, 0], ["Co", "4j", 0.5, 0, 0.3887], ["In", "2c", 0.5, 0.5, 0]]}}, "notes_on_the_results": {"notes": ["The relaxed crystal is itself among the listed phases, one from Alexandria."]}, "run_times": {"relaxation_and_ground_state": ["The learned potential PET-OMat, first guess at the structure, which DFT may not use (18 atoms): 9 s on 4 vCPUs (Intel Xeon).", "r²SCAN single point, 24 runs: from 31 s (18 atoms, 96 k-points, light settings) to 5.4 min (18 atoms, 128 k-points, spin-polarised, light settings) on 4 vCPUs, summing to 57 min.", "r²SCAN single point (36 atoms, 64 k-points, spin-polarised, light settings): 44 s on 16 vCPUs (AMD EPYC 9R45).", "r²SCAN relaxation, 2 runs (18 atoms, 96 k-points, spin-polarised): 2.7 min (4 steps) and 3.4 min (6 steps) on 4 vCPUs.", "r²SCAN relaxation (36 atoms, 54 k-points, spin-polarised, 5 steps): 1.7 min on 16 vCPUs (AMD EPYC).", "r²SCAN single point, 3 runs (36 atoms, 64 k-points, spin-polarised, light settings): 63 s to 2.1 min each on 16 vCPUs (AMD EPYC), summing to 4.9 min.", "r²SCAN single point (36 atoms, 48 k-points, spin-polarised, light settings): 11 min on 4 vCPUs (Intel Xeon 6975P-C).", "r²SCAN single point with band energies (36 atoms, 96 k-points, bands at 84 k-points, spin-polarised): 2.6 min on 16 vCPUs (AMD EPYC).", "Together these used 7.5 vCPU-hours."]}}